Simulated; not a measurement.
{"formula": "La3Pd7Ag2", "space_group": "R-3m", "property": "electric field gradients and quadrupole couplings", "method": {"name": "r²SCAN", "program": "our DFT code", "known_error": "In our tests on 74 crystals, 83 quadrupole couplings of various elements lay typically 10% from the measured ones, and within 25% four times in five, though small ones can be far off."}, "notes": ["The gradients are for atoms at rest. Vzz is the tensor's principal value of largest size. A coupling is the size of eQVzz/h, for the isotope's tabulated quadrupole moment Q (Stone, IAEA, INDC(NDS)-0833, 2021). A site's number counts its element's sites in the structure's order."], "caution": "Some of these results are doubtful; see the notes after them.", "values": {"sites": {"La1": {"Vzz_1e21_V_per_m2": 12.4, "asymmetry": 0.0, "Vzz_axis": "along c", "isotope": "139La", "quadrupole_coupling_size_MHz": 61.7, "highest_NQR_line_MHz": 13.2}, "La2": {"Vzz_1e21_V_per_m2": 1.96, "asymmetry": 0.0, "Vzz_axis": "along c", "isotope": "139La", "quadrupole_coupling_size_MHz": 9.76, "highest_NQR_line_MHz": 2.09}, "Pd1": {"Vzz_1e21_V_per_m2": -10.5, "asymmetry": 0.0, "isotope": "105Pd", "quadrupole_coupling_size_MHz": 168, "highest_NQR_line_MHz": 50.3}, "Pd2": {"Vzz_1e21_V_per_m2": -11.6, "asymmetry": 0.63, "isotope": "105Pd", "quadrupole_coupling_size_MHz": 184, "highest_NQR_line_MHz": 51.9}, "Ag": {"Vzz_1e21_V_per_m2": -12.0, "asymmetry": 0.0}}}, "structure": {"cell": {"a": 5.512, "c": 26.925}, "sites": [["La", "3a", 0, 0, 0], ["La", "6c", 0, 0, 0.1377], ["Pd", "3b", 0, 0, 0.5], ["Pd", "18h", 0.1652, 0.8348, 0.2487], ["Ag", "6c", 0, 0, 0.3335]], "relaxed_in": "r²SCAN", "starting_structure": "a calculated one from the Alexandria database"}, "ground_state": {"method": "r²SCAN", "program": "our DFT code", "energy_above_hull_meV_per_atom": 37, "magnetic_order": "none"}, "notes_on_the_results": {"notes": ["The gradient at Pd1 and Pd2 is what is left of large parts that cancel. In our repeats of gradients over 0.3 × 10²¹ V/m² that passed our other checks, our DFT code's and VASP's sizes differed by over a quarter at 3 of 36 sites of Pd and 12 of 55 of Pt.", "At Pd1, Pd2 and Ag, a coarser mesh of k-points may change the gradient by up to a quarter, or by 0.04 × 10²¹ V/m² where it is small."]}, "run_times": {"this_property": ["Our DFT code, r²SCAN single point with electric field gradients (12 atoms, 864 k-points): 16 s on 16 vCPUs (Intel Xeon).", "Our DFT code, r²SCAN single point with electric field gradients (12 atoms, 392 k-points): 56 s on 4 vCPUs (Intel Xeon).", "Together these used 8.0 vCPU-minutes."]}}